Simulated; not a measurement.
{"fragment": "HCOOH", "formula": "CH2O2", "covered_by": "Cl*, 6 in the cell, or 6.0 a nm²", "face": "Rh(111)", "about": "Part of a network of reactions for the thermal atomic layer deposition of Rh on itself. The slab was cut from the crystal at rev-vdW-DF2's lattice (a = 3.811 Å), and is 6.6 Å thick, with its lowest 50% of atoms held. In rev-vdW-DF2's tests of this slab with Cl, CO and an adatom, a finer k-mesh than the energies' moved an energy of adsorption by up to 0.01 eV (0.6%), a wider cell (where the site was the same) by 0.04 eV (2.1%), and more held layers by 0.06 eV (3.0%), where the percentages are of those energies' mean size. The clean slab has no moment in rev-vdW-DF2, but r²SCAN+rVV10 has a magnetic state that is 3 meV an atom lower, which isn't used.", "method": "Plane-wave PAW DFT in our DFT code. rev-vdW-DF2 made the structures and vibrations, from starts that learned potentials proposed, and r²SCAN+rVV10, optB88-vdW and RPBE are single points on those structures. optB88-vdW is close kin to rev-vdW-DF2, so their agreement shows little. RPBE has no dispersion, so it binds large fragments too weakly, to the slab and to each other. A star marks what is adsorbed. Energies are electronic, with no zero-point energy unless they say so. PET-MAD ran with D3 dispersion. The slab is Rh64, with its lowest 32 atoms held, in a cell of 1.01 nm² by 25 Å, with a dipole correction. Its k-mesh is 2×2 shifted for structures and 3×3 shifted for energies, which are extrapolated from a Gaussian smearing of 0.2 eV. Each energy had a search for lower electronic states. rev-vdW-DF2's also tested for a magnet, and the other methods have spin only where it found one. In a bond or a structure the slab's atoms are marked (s) and the layer's (l), and z is from the slab's highest atom under the layer alone. Atoms count as bonded within 1.22 times the sum of their covalent radii plus 0.1 Å, and hollows of different stacking aren't told apart. Wavenumbers are with the slab held still, so by the reduced mass the stretch of a bond to one of its atoms is too low, by up to about half where that atom is much the lighter. The layer is held still too, so the stretch of a heavy atom's bond to one of its light atoms can be several times too low. The layer's copies are spectators, and whatever the equation names is added to them. Every structure has that same count, which stay whole on the slab but are arranged anew, and its energy is taken against the layer alone, as its own search arranged it, which needn't be the lowest way. What is added can squeeze the spectators into the rest of a small cell, which can cost more than on a wide face at this coverage. Only a metal atom that is added, bare or in a complex, may bond to spectators, and not if one of its ligands is their like. Any other bond to one counts as another species, and so as another step. Whether such a layer would form, or last at a process's temperature, isn't tested here.", "the_layer_alone_in_rev-vdW-DF2": {"copies_by_their_bonds": {"Cl to 3 Rh": 4, "Cl to 2 Rh": 2}}, "known_errors": ["Against 9 binding energies of H, O and small molecules on Ru, Rh and Ir, derived from measurements, the mean absolute error was 0.33 eV (29% of the mean size) in rev-vdW-DF2, 0.49 (43%) in r²SCAN+rVV10, 0.33 (29%) in optB88-vdW and 0.29 (25%) in RPBE. In rev-vdW-DF2, all of them were too strong. RPBE's error is mostly that of NH₃ and two alkanes, which it binds too weakly or not at all. In rev-vdW-DF2, 7 differences between them of over 0.2 eV (0.61 on average) were 25% off, and 100% had the right sign. So rev-vdW-DF2 missed our pass mark (0.2 eV and 25%, with differences under 50% off and 85% right in sign). Trends between faces are barely tested. No measured case had a halogen, a precursor or a large ligand, or was on Mo or a compound.", "That check is of clean faces. Among spectators only two values were checked, water's binding among O on Ru and CO's barrier to burning among O on Rh (with 0.44 of a layer, against the measured 0.5), and the mean absolute error was 0.18 eV (20% of the mean size) in rev-vdW-DF2, 0.33 (37%) in r²SCAN+rVV10, 0.18 (21%) in optB88-vdW and 0.27 (30%) in RPBE. These are too few for a pass.", "A lower arrangement may exist. A fragment that is no step's reactant has seldom had such a start.", "Of 161 random states and tops on covered faces, a search twice as long from another seed found one lower by over 0.1 eV for 29 (18%), by 1.12 eV at most, and only a higher one for 25. It found one for 1 of the 2 that had none.", "In 14 random cases with no spin in the narrower cells, VASP's r²SCAN+rVV10 gave the saddles' heights over their two ends within 0.008 eV of this program's on average (1.0% of their mean size), and 0.04 eV at worst."], "search": "The learned potential PET-MAD relaxed 72 starts, and then 32 changes to the lowest. Another learned potential relaxed the lowest again. DFT relaxed 5 of the proposed structures.", "reaction": "HCOOH(g) → HCOOH*", "its_energy_eV": {"covered": {"rev-vdW-DF2": -0.69, "r²SCAN+rVV10": -0.93, "optB88-vdW": -0.78, "RPBE": 0.12, "range": "1.05 eV, 167% of their mean size (0.24 eV without RPBE)", "signs": "differ, but only by RPBE's"}, "clean": {"rev-vdW-DF2": -0.74, "r²SCAN+rVV10": -0.93, "optB88-vdW": -0.77, "RPBE": -0.09}}, "rise_from_the_clean_face_eV": {"rev-vdW-DF2": 0.04, "r²SCAN+rVV10": 0.01, "optB88-vdW": -0.01, "RPBE": 0.21, "range": "0.22 eV, of values near zero (0.05 eV without RPBE)", "signs": "too near zero to tell"}, "in_rev-vdW-DF2": {"bonded": "O to 1 Rh", "bonded_on_the_clean_face": "O to 1 Rh", "bonds_to_the_slab_Å": {"O1–Rh(s)": [2.16]}, "own_bonds_Å": {"O1–C2": 1.23, "C2–H3": 1.1, "C2–O4": 1.31, "O4–H5": 1.01}, "bader_charge_e": 0.02, "bader_charges_e": {"O1": -1.11, "C2": 1.57, "H3": 0.11, "O4": -1.09, "H5": 0.55}, "work_function_eV": {"the_layer_alone": 5.45, "with_it": 5.0}, "wavenumbers_cm-1": "79 97 115 127 235 251 651 704 980 1159 1309 1356 1620 2984 3029", "to_the_nearest_spectators_Å": ["O1–Cl(l) 3.16", "O4–Cl(l) 3.20", "O4–Cl(l) 3.20"], "structure_Å": "O1 0.00 0.00 2.19; C2 -0.63 0.45 3.15; H3 -0.26 0.30 4.18; O4 -1.76 1.11 3.11; H5 -2.06 1.21 2.15; Rh(s) -0.27 0.11 0.05; Cl(l) -0.28 -3.13 1.84; Cl(l) -1.71 4.04 1.83; Cl(l) -3.69 -1.17 1.99"}, "doubts": ["Some of these results are doubtful; see the notes after them."], "notes_on_the_results": {"doubts": ["In rev-vdW-DF2 1 of 5 starts of HCOOH* on the clean face didn't stay as they were. The lowest of those became COOH* + H*, 0.43 eV below the given state, which may be short-lived."]}, "run_times": ["a search for a fragment's layers with the learned potential PET-MAD (80 atoms): 1,320 s on 16 vCPUs (AMD EPYC).", "anneals by molecular dynamics, and relaxations with a learned potential, and not DFT (70 atoms): 82 s on one shared H100.", "relaxations with a learned potential, and not DFT, 2 runs (70 to 75 atoms): 1 to 2 s each on one shared H100.", "rev-vdW-DF2 relaxation of a slab in our DFT code, 9 runs (70 to 75 atoms): 43 to 241 s each on 16 vCPUs (AMD EPYC, Intel Xeon).", "rev-vdW-DF2 single point on a slab in our DFT code, with a search for lower electronic states, 4 runs (70 to 75 atoms): 23 to 421 s each on 16 vCPUs (AMD EPYC).", "a search for a fragment's poses with the learned potential PET-MAD (69 atoms): 564 s on 16 vCPUs (AMD EPYC).", "a search for a fragment's poses among spectators with the learned potential PET-MAD (75 atoms): 497 s on 16 vCPUs (AMD EPYC).", "r²SCAN+rVV10 single point on a slab in our DFT code, with a search for lower electronic states, 2 runs (70 to 75 atoms): 138 to 190 s each on 16 vCPUs (AMD EPYC).", "optB88-vdW single point on a slab in our DFT code, with a search for lower electronic states, 2 runs (70 to 75 atoms): 42 to 91 s each on 16 vCPUs (AMD EPYC).", "RPBE single point on a slab in our DFT code, with a search for lower electronic states, 2 runs (70 to 75 atoms): 34 to 54 s each on 16 vCPUs (AMD EPYC).", "rev-vdW-DF2 force constants of an adsorbate by finite differences in our DFT code (75 atoms): 476 s on 16 vCPUs (AMD EPYC)."]}